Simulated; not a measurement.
{"formula": "TaNiAu", "space_group": "C2/m", "property": "plasma frequency and Fermi velocity", "method": {"name": "r²SCAN", "program": "The DFT code and BoltzTraP2 26.3.1", "known_error": "In our tests on 28 metals, its plasma frequencies missed the measured ones by 13% in the median and were mostly too high, most of all in the magnets Fe and FeSn, at 1.7 and 2.6 times the measured."}, "notes": ["BoltzTraP2 interpolated the bands from 614 irreducible k-points. The sums over the Fermi surface are at 300 K, without spin–orbit coupling. The plasma frequency is Drude's, unscreened. All electrons are taken to have one mean free path λ, which isn't calculated. Correlations that make electrons heavier are left out."], "values": {"plasma_frequency_eV": 3.97, "rms_fermi_velocity_1e5_m_per_s": 4.03, "resistivity_times_mean_free_path_1e-16_ohm_m2": 13.5, "lowest_plasma_frequency_eV": 2.87, "highest_plasma_frequency_eV": 5.38, "resistivity_times_mean_free_path_along_best_axis_1e-16_ohm_m2": 7.35, "resistivity_times_mean_free_path_along_worst_axis_1e-16_ohm_m2": 25.4}, "structure": {"cell": {"a": 9.047, "b": 2.993, "c": 7.318, "beta": 114.38}, "sites": [["Ta", "4i", 0.0047, 0, 0.2799], ["Ni", "4i", 0.3314, 0, 0.4267], ["Au", "4i", 0.331, 0, 0.904]], "relaxed_in": "r²SCAN", "starting_structure": "a calculated one from the Alexandria database"}, "ground_state": {"method": "r²SCAN", "program": "dft", "energy_above_hull_meV_per_atom": 34, "magnetic_order": "none"}, "notes_on_the_results": {"notes": ["The plasma frequency is 5.38 eV along b, 3.18 at 17° from c and 2.87 at 17° from the normal to the bc plane, with a root mean square of 3.97. On their own k-mesh, these sums have 0.56 states per eV and atom at the Fermi level.", "The resistivity times λ is 7.35 × 10⁻¹⁶ Ω m² along b, 21.6 at 13° from c and 25.4 at 13° from the normal to the bc plane, with a harmonic mean of 13.5."]}, "run_times": {"this_property": ["r²SCAN single point with band energies, 3 runs (6 atoms, 525 k-points): from 11 s (bands at 614 k-points) to 12 s (bands at 262 k-points) on 16 vCPUs (AMD EPYC), summing to 34 s.", "BoltzTraP2, band interpolation and Boltzmann transport, 2 runs (6 atoms, 4 bands): 3 s (262 irreducible k-points) and 4 s (614 irreducible k-points) on 4 vCPUs (AMD EPYC).", "Together these used 9.5 vCPU-minutes."]}}